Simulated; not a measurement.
{"formula": "PuAu2Si2", "space_group": "I4/mmm", "property": "magnetic ground state among collinear orders", "method": {"name": "r²SCAN", "program": "dft", "known_error": "On compounds of Ce, Yb and the actinides in our tests, it told rightly whether a magnet has a net moment or is an antiferromagnet in 29 of 41, and gave moments to 30 of 43 that have no magnetic order."}, "notes": ["The moments are spins alone, and a site's is that within a sphere whose radius is about 0.4 of its atom's shortest bond.", "The values with spin–orbit coupling rest on a further run, with no atom moved and the spins started along c. All the others leave it out. A small change in an actinide's spin doesn't show that the coupling matters little.", "A partly filled 5f shell has several states in r²SCAN, and a calculation can end in one that is up to 0.1 eV per atom above the lowest, with another gap and another ranking of the magnetic orders. In our tests, r²SCAN's volumes for metals with moments on plutonium ran from 6% too small to 10% too large.", "The moments on plutonium are the spins alone, without the orbital moment, which opposes the spin and is usually as large or larger. The real moments on plutonium, and their order, may be quite different, and in many such metals they vanish. With five 5f electrons plutonium's real moment is about 1 μB at most, and with six it is zero, so a larger spin here doesn't mean a larger real moment.", "DFT can miss strong correlation in the 5f bands of plutonium, so the real states at the Fermi level may be quite different.", "r²SCAN can give a metal moments that are too large, or that the real one lacks, and can choose the wrong order."], "caution": "Some of these results are doubtful; see the notes after them.", "values": {"magnetic_order": "antiferromagnetic", "kind_of_order_is_decided_in_this_method": false, "net_moment_μB_per_formula_unit": 0.0, "site_moments_μB": {"Pu": [5.13, -5.13]}, "with_spin_orbit": {"sizes_of_spin_moments_μB": {"Pu": 4.9}}, "without_it_on_the_same_k_points": {"sizes_of_spin_moments_μB": {"Pu": 5.14}}, "list_of_orders": [{"order": "spins opposed in half of the Pu–Pu pairs at 4.28 Å and half at 5.95 Å", "energy_meV_per_magnetic_atom": -53}, {"order": "the ground state's order (spins opposed in all of the Pu–Pu pairs at 4.28 Å and half at 5.95 Å)", "energy_meV_per_magnetic_atom": -51}, {"order": "spins opposed in none of the Pu–Pu pairs at 4.28 Å and all at 5.95 Å", "energy_meV_per_magnetic_atom": -40}, {"order": "parallel spins", "energy_meV_per_magnetic_atom": 0}]}, "structure": {"cell": {"a": 4.279, "c": 10.219}, "sites": [["Pu", "2a", 0, 0, 0], ["Au", "4d", 0, 0.5, 0.25], ["Si", "4e", 0, 0, 0.3869]], "relaxed_in": "r²SCAN", "starting_structure": "a calculated one from the Materials Project"}, "ground_state": {"method": "r²SCAN", "program": "dft", "energy_above_hull_meV_per_atom": 0}, "notes_on_the_results": {"notes": ["By their coarse meshes of k-points, the list's energies can be several meV off.", "The magnetic order is undecided, since the states that were compared may fill their orbitals differently. The values are for the one that ends lowest. Spins are opposed in all of the Pu–Pu pairs at 4.28 Å and in half at 5.94 Å. The spins form alternating (110) layers, 3.0 Å apart.", "This is the lowest state found from four collinear starts. The list's distances and energies, per Pu, are from rougher runs with fewer k-points, on the structure relaxed from parallel spins. With the two compared states relaxed and with the full k-points, this state lies 53 meV per Pu below parallel spins. The order that is lowest in the list has no final run to set against this one, so the pattern of the opposed spins is in doubt.", "Started afresh as the opposed orders were, parallel spins lie at −37 meV per Pu too, with another filling of the orbitals. So the differences from parallel spins in the list aren't couplings of the spins, and the order is in doubt."]}}